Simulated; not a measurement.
{"formula": "TiFe2", "space_group": "P6_3/mmc", "property": "dilute substitutional solute", "of": {"solute": "Al"}, "method": {"name": "r²SCAN supercell, relaxed in a fixed cell and corrected for its strain", "program": "dft", "known_error": "In pure non-magnetic metals, plain r²SCAN missed 22 measured heats of solution by 0.13 eV on average and up to 0.5, 32 changes of volume by 0.6 Å³ and up to 3.8, with transition metals' the worst, and 18 bindings with a vacancy by 0.07 eV and up to 0.2, and all three heats at saturation were 0.3 to 0.7 eV too high; no compound was checked; no magnet was checked in this functional."}, "notes": ["One atom of Al took the place of one of Fe or Ti in a ferrimagnetic supercell of 96 atoms that repeats every 9.7 Å, and the atoms were relaxed in the fixed cell. Each of three unlike sites was calculated.", "An element's sites are numbered in the order in which the structure lists them.", "The remaining notes are on the crystal's structure and ground state.", "A real form can lie above another if it is made at high pressure or temperature. DFT can also misrank two forms, as r²SCAN puts rutile above anatase, and hcp Co above bcc.", "r²SCAN puts the magnetic metals Cr, Fe and Co too low in energy beside many of their compounds, so one that has been made can seem unstable, most of all where that element is among its competing phases.", "r²SCAN can give a metal moments that are too large, or that the real one lacks, and can choose the wrong order."], "values": {"replaces": "Fe", "site": ["Fe", "2a", 0, 0, 0], "heat_of_solution_from_its_element_eV": -0.66, "chemical_potential_of_the_replaced_atom_for_that_heat_from_its_element_eV": -0.18, "replaces_at_saturation": "Ti", "heat_of_solution_at_saturation_eV": 0.1, "change_of_volume_Å3_per_solute_atom": 1.4}, "structure": {"cell": {"a": 4.844, "c": 7.852}, "sites": [["Ti", "4f", "1/3", "2/3", 0.0604], ["Fe", "2a", 0, 0, 0], ["Fe", "6h", 0.8311, 0.6622, 0.25]], "relaxed_in": "r²SCAN", "starting_structure": "a measured one from the Crystallography Open Database"}, "ground_state": {"method": "r²SCAN", "program": "dft", "energy_above_hull_meV_per_atom": 7, "magnetic_order": "ferrimagnetic"}, "notes_on_the_results": {"notes": ["Its heat of solution on Fe1 is −0.66 eV, counted from fcc Al (space group Fm-3m), so dissolving it gives off heat. That is for the growth of the host that favours the solute most, with a chemical potential, counted from the element at 0 K, of −0.18 eV for Fe, in equilibrium with solid TiFe from the Materials Project. The heat would be −0.61 eV on Ti and −0.49 eV on Fe2, in the growth that favours each. So those differences needn't be site preferences. The Al prefers the site of Fe1 to that of Ti by 0.40 eV where the host is grown poorest in Fe, and the site of Ti to that of Fe1 by 0.13 eV where it is poorest in Ti. At saturation the heat on Ti is 0.10 eV, with chemical potentials, counted from the elements at 0 K, of −0.63 eV for Al and −0.55 eV for Ti, in equilibrium with solid Fe₃Al from our own calculations and solid Ti₂Fe₃Al (structure by analogy). That heat depends on how stable solid Fe₃Al and solid Ti₂Fe₃Al really are, for which only a predicted structure was used. The higher the heat at saturation, the less dissolves.", "With the Al on Fe1, relaxing moves the nearest atoms: 6 Fe by 0.03 Å outwards; 6 Ti by 0.02 Å outwards. The Al stays on the site, and as nearest neighbours has 6 Fe at 2.45 Å and 6 Ti at 2.85 Å. By the cell's stress and the host's bulk modulus, each atom of Al would swell the crystal by 1.4 Å³, or 11% of a mean atom's volume. The Al has next to no moment. It changes the crystal's net moment by −3.31 μB.", "On Ti the Al would change the volume by −2.1 Å³, has a moment of 0.12 μB against the host's, and has 12 Fe at 2.80 to 2.83 Å and 4 Ti at 2.91 Å. On Fe2 it would change the volume by +2.2 Å³, has next to no moment, and has 6 Fe at 2.42 to 2.48 Å and 6 Ti at 2.83 to 2.87 Å.", "No site between the atoms was calculated. Each cell was relaxed again after the Al had been pushed 0.3 Å off its place, so that no symmetry could hold it. That gained no more than 0.02 eV. A lower form may still have been missed. Zero-point motion and the entropy of vibrations are left out.", "The remaining notes are on the crystal's structure and ground state.", "The crystal lies 7 meV per atom above another structure of this formula, one built by analogy in space group Fd-3m."]}, "run_times": {"this_property": ["Choice of a supercell: 2 s on 16 vCPUs (AMD EPYC).", "r²SCAN single point (12 atoms, 1,152 k-points, spin-polarised): 63 s on 4 vCPUs (Intel Xeon 6975P-C).", "r²SCAN single point, 5 runs (spin-polarised): from 19 s (12 atoms, 1,152 k-points) to 16 min (96 atoms, 144 k-points) on 16 vCPUs (Intel Xeon), summing to 35 min.", "r²SCAN relaxation in a fixed cell, 9 runs (96 atoms, 18 k-points, spin-polarised): from 2.6 min (3 steps) to 15 min (5 steps) on 16 vCPUs (Intel Xeon), summing to 60 min.", "Together these used 25 vCPU-hours.", "Its runs, timed or not, include those on the perfect crystal, but not any shared ones behind its elements' energies and its competing phases."]}}